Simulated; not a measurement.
{"formula": "YPdGa", "space_group": "P-62m", "property": "Bader charges", "method": {"name": "r²SCAN, with Bader's analysis of the density", "program": "our DFT code", "known_error": "In our tests on over 100 crystals, our DFT code's and VASP's mean charges of an element differed by 0.01 e in the median, and by about 0.3 e at most, in perchlorates, where our DFT code's match a calculation with all the electrons."}, "notes": ["Sites are numbered by element in the order of the structure's list, and are given only where an element's atoms differ by 0.05 e or more.", "A Bader charge is not an oxidation state: in a salt it's usually smaller, and in an alloy it also counts how the atoms share the space.", "Our own script averages the atoms' charges, and gives any maximum of the density on a bond between two like atoms of a non-metal or metalloid to those atoms.", "Electrons between the atoms, as in an electride, count as an atom's unless the density has a maximum there."], "caution": "The crystal's structure or ground state is in some doubt; see the notes after the results.", "values": {"mean_charges_e": {"Y": 1.69, "Pd": -1.42, "Ga": -0.27}, "charges_of_unlike_sites_e": {"Pd1": -1.18, "Pd2": -1.53}, "mean_basin_volumes_Å3": {"Y": 15.2, "Pd": 24.0, "Ga": 19.5}}, "structure": {"cell": {"a": 7.302, "c": 3.815}, "sites": [["Y", "3f", 0.41, 0, 0], ["Pd", "1a", 0, 0, 0], ["Pd", "2d", "1/3", "2/3", 0.5], ["Ga", "3g", 0.749, 0, 0.5]], "relaxed_in": "r²SCAN", "starting_structure": "a calculated one from the Alexandria database"}, "ground_state": {"method": "r²SCAN", "program": "our DFT code", "energy_above_hull_meV_per_atom": 29, "magnetic_order": "none"}, "notes_on_the_results": {"notes": ["The remaining notes are on the crystal's structure and ground state.", "The crystal lies 29 meV per atom above another structure of this formula, one from the Materials Project in space group Pnma."]}, "run_times": {"this_property": ["Our DFT code, r²SCAN single point with Bader charges (9 atoms, 637 k-points): 27 s on 4 vCPUs (AMD EPYC)."]}}